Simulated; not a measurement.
{"formula": "ScNi4Sn", "space_group": "F-43m", "property": "surface energy and work function", "of": {"face": "(1 1 0)", "terminations": ["2 Ni, with ScNi2Sn at 1.21 Å beneath it as cut", "ScNi2Sn, with 2 Ni at 1.21 Å beneath it as cut"]}, "method": {"name": "r²SCAN on a slab", "program": "dft", "known_error": "In our r²SCAN tests, work functions were 0.2 eV too low on average and up to 0.7 (37 faces of 16 crystals), and five elements' mean surface energies within 21% of measurement; compounds' are untested."}, "notes": ["The slab has no spin, so any moment that Ni would take up at the face is left out.", "The surface stress is rough: in our test on one face of a metal, it went from 0.8 to 1.9 N/m with the mesh and the thickness.", "The cut breaks 21.2 Ni–Sn (2.83 Å), 21.2 Sc–Ni (2.83 Å), 18.2 Ni–Ni (2.42 Å) and 6.1 Sc–Sn (2.96 Å) bonds per nm², for the two new faces together.", "The slab's two sides differ, so its energy and stress are their means, and any pair of numbers is in the order of the terminations.", "The slab is bare and stoichiometric. A learned potential (PET-OMat) chose its cut and starting positions, from which r²SCAN relaxed it, with its middle held. A reconstruction may have been missed, and no other thickness was tried.", "The values leave out spin–orbit coupling."], "structure": {"cell": {"a": 6.837}, "sites": [["Sc", "4a", 0, 0, 0], ["Ni", "16e", 0.6249, 0.6249, 0.6249], ["Sn", "4c", 0.25, 0.25, 0.25]], "relaxed_in": "r²SCAN", "starting_structure": "a measured one from the Crystallography Open Database", "slab": {"atoms": 30, "thickness_A": 12.1, "surface_cell": {"a": 4.83, "b": 6.84, "gamma": 90.0}}}, "values": {"mean_surface_energy_J_per_m2": 1.82, "work_function_eV": [4.2, 3.97], "mean_tensile_surface_stress_averaged_over_directions_N_per_m": 1.1, "outer_atoms_move_out_from_slab_middle_A": [{"Ni": -0.2}, {"Sn": -0.03, "Sc": -0.12, "Ni": -0.3}]}, "ground_state": {"method": "r²SCAN", "program": "dft", "energy_above_hull_meV_per_atom": 0, "magnetic_order": "none"}, "notes_on_the_results": {"notes": ["Another cut of this face gives 1.77 J/m²."]}, "run_times": {"this_property": ["The learned potential PET-OMat, first guess at the structure, which DFT may not use (6 atoms): 9 s on 4 vCPUs (AMD EPYC).", "The learned potential PET-OMat, screening and relaxations of candidate slabs, 3 runs (at most 112 atoms): from 44 s (1 face) to 3.9 min (7 faces) on 16 vCPUs (AMD EPYC), summing to 5.4 min.", "r²SCAN relaxation in a fixed cell, 6 runs (cell with vacuum): from 36 s (24 atoms, 64 k-points, 4 steps) to 3.2 min (48 atoms, 40 k-points, 5 steps) on 16 vCPUs, summing to 8.8 min.", "r²SCAN single point, 8 runs: from 20 s (24 atoms, 144 k-points, cell with vacuum) to 3.2 min (48 atoms, 84 k-points, cell with vacuum) on 16 vCPUs, summing to 14 min.", "r²SCAN single point, 3 runs (6 atoms): from 90 s (2,448 k-points) to 2.0 min (2,592 k-points) on 4 vCPUs (Intel Xeon), summing to 5.1 min.", "Together these used 7.9 vCPU-hours.", "These runs were for 6 cuts of its faces together."]}}